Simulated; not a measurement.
{"formula": "Cs2NiPuO6", "space_group": "P-3m1", "property": "Bader charges", "method": {"name": "r²SCAN+U (U = 2.4 eV on Ni and 1 eV on Pu), with Bader's analysis of the density", "program": "our DFT code", "known_error": "In our tests on over 100 crystals, our DFT code's and VASP's mean charges of an element differed by 0.01 e in the median, and by about 0.3 e at most, in perchlorates, where our DFT code's match a calculation with all the electrons."}, "notes": ["A Bader charge is not an oxidation state: in a salt it's usually smaller, and in an alloy it also counts how the atoms share the space.", "Our own script averages the atoms' charges, and gives any maximum of the density on a bond between two like atoms of a non-metal or metalloid to those atoms.", "The values leave out spin–orbit coupling.", "The remaining notes are on the crystal's structure and ground state.", "In our tests on oxides, the gap in r²SCAN with a U missed measured ones by 0.5 eV on average, and was about as often too wide as too narrow.", "r²SCAN+U can choose the wrong magnetic order, or give one to a crystal that really has none."], "caution": "The crystal's structure or ground state is in some doubt; see the notes after the results.", "structure": {"cell": {"a": 6.399, "c": 5.459}, "sites": [["Cs", "2d", "1/3", "2/3", 0.1958], ["Ni", "1a", 0, 0, 0], ["Pu", "1b", 0, 0, 0.5], ["O", "6i", 0.1335, 0.8665, 0.7376]], "relaxed_in": "r²SCAN+U (U = 2.4 eV on Ni and 1 eV on Pu)", "starting_structure": "a calculated one from the Alexandria database"}, "values": {"mean_charges_e": {"Cs": 0.9, "Ni": 1.32, "Pu": 2.68, "O": -0.97}, "mean_basin_volumes_Å3": {"Cs": 36.0, "Ni": 9.1, "Pu": 12.8, "O": 16.6}}, "ground_state": {"method": "r²SCAN+U", "program": "our DFT code", "energy_above_hull_meV_per_atom": 179, "magnetic_order": "antiferromagnetic"}, "notes_on_the_results": {"notes": ["The remaining notes are on the crystal's structure and ground state.", "The ground state's moments on plutonium are the spins alone, without the orbital moments that spin–orbit coupling brings. The real moments on plutonium, and their order, may be quite different, or they may vanish."]}, "run_times": {"this_property": ["Our DFT code, r²SCAN+U single point with Bader charges (20 atoms, 126 k-points, spin-polarised): 93 s on 16 vCPUs (Intel Xeon)."]}}